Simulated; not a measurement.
{"molecule": "ZnF2", "what": "The cross section and rate for the ionisation of zinc difluoride by electrons, with its polarisability, in the gas", "formula": "F2Zn", "about": "Each species is calculated as one molecule in vacuum, in its lowest form found. Molecules are chosen to fill series, and some have never been made.", "series": ["The ions of MF2, in the gas", "The ions of ZnFX, in the gas", "The ions of ZnX2, in the gas", "The ions of ZnH₂₋ₙFₙ, in the gas", "The ions of ZnMe₂₋ₙFₙ, in the gas", "The ions of ZnEt₂₋ₙFₙ, in the gas", "The ions of ZnF₂₋ₙClₙ, in the gas", "The ions of ZnF₂₋ₙBrₙ, in the gas", "The ions of ZnF₂₋ₙIₙ, in the gas", "The ions of ZnF₂₋ₙ(NH2)ₙ, in the gas", "The ions of ZnF₂₋ₙ(OH)ₙ, in the gas", "The ions of ZnF₂₋ₙ(acac)ₙ, in the gas"], "method": {"structure": "The lowest form found of the neutral, a singlet, from starts that the learned potential OrbMol-v2 proposed. It was relaxed in ωB97X-D3(BJ), in PySCF.", "cross_section": "The binary-encounter-Bethe (BEB) model of Kim and Rudd (Phys. Rev. A 50, 3954), a formula with no fitted constant, on the binding and kinetic energies of Hartree–Fock orbitals from PySCF 2.15.1. Those are in def2-TZVP. The level with the largest share (99%) of the orbital that ωB97X-D3(BJ)'s ion lacks is moved to ωB97M-V's vertical ionisation energy, as is any that lies above that, and the others keep Hartree–Fock's energies, which are often too deep. The rates depend strongly on those levels, so they're rougher than the peak. It's the total over all the ions that a collision gives, but leaves out excitation followed by autoionisation. Orbitals of like energies are listed together. Atoms beyond Ne have that basis uncontracted, and SBKJC core potentials, after Huo and Kim (Chem. Phys. Lett. 319, 576). Ionisation from those cores is left out.", "on_G₀W₀'s_levels": "The same sum, on ωB97X-D3(BJ)'s orbitals in that basis, with their binding energies from PySCF's G₀W₀ (density-fitted, by analytic continuation), and with no level moved. Each estimates a band of the photoelectron spectrum, without spin–orbit coupling, though beyond about 20 eV a real band often breaks up into satellites. Levels that DFT puts deeper than 40 eV only keep DFT's energies, and are marked so. A level's make-up is Löwdin's, in the free atoms' orbitals.", "dipole_and_polarisability": "ωB97M-V without its VV10 term, in PySCF, with all electrons in x2c-TZVPPall and diffuse functions. The polarisability is the electronic part alone, from the dipole in small static fields."}, "checks_against_measurements": ["On 13 measured peak cross sections of main-group molecules (etchants, CO2 and halides of Si, Ga, Ge and Sn), BEB on Hartree–Fock's levels is off by a mean of 1.54 Å² (20.6%), and it misses the limits that were set beforehand (20% in values, 50% in their differences, and 85% of those with the right sign). Its mean signed error is -9.8%, and its largest is 3.71 Å². Its differences between related molecules are 38% off, and 10 of the 11 that are clearly not zero have the right sign. On those 13, BEB on G₀W₀'s levels is off by 22.7%, and misses the limits too. On 7 more (alcohols, oxides of nitrogen and C2H2), which are too few to judge, the two are off by 12.5% and 20.6%, or 16.1% and 19.5% with a rough value for SiMe4.", "The rates, and the cross sections away from the peak, aren't checked.", "On 240 measured photoelectron bands up to 20 eV, of 50 small closed-shell molecules with no metal (matched in order), G₀W₀ is off by a mean of 0.24 eV (1.6%) and at most 1.0 eV, which passes the limit of 3% that was set beforehand. On 58 measured first bands of closed shells, many with heavy atoms, G₀W₀ is off by a mean of 0.15 eV (1.3%) and at most 0.5 eV, which passes the limit of 3% that was set beforehand. Radicals' aren't checked.", "On 16 measured polarisabilities (of hydrides, halides, three metallocenes and OsO4), ωB97M-V is off by a mean of 0.31 Å³ (3.6%), which passes the limit of 6% that was set beforehand, as do its trends. It had no case like this one, so this counts as unchecked."], "vertical_ionisation_energy_eV": {"ωB97M-V": 13.68, "PBE0-D3(BJ)": 13.22, "r²SCAN-D4": 12.83, "B2GP-PLYP-D3(BJ)": 13.75, "CCSD(T)": 13.98}, "Hartree–Fock_orbitals_[binding_eV,kinetic_eV,electrons]": [[15.8, 98.2, 4, "moved to the ionisation energy"], [16.3, 80.8, 6], [16.3, 105.3, 2], [23.3, 264.7, 2], [23.5, 296.9, 8], [41.0, 105.5, 4], [107.9, 151.0, 6], [160.1, 79.1, 2], [713.9, 1013.5, 4]], "BEB_cross_section_Å²": {"15 eV": 0.0779, "20 eV": 0.707, "30 eV": 2.04, "50 eV": 3.59, "70 eV": 4.31, "100 eV": 4.71, "200 eV": 4.56, "500 eV": 3.25, "1000 eV": 2.17}, "its_peak": {"eV": 128, "Å²": 4.78}, "BEB_rate_coefficient_for_Maxwellian_electrons_m³_per_s": {"kT = 2 eV": {"value": 1.5e-17, "with_the_methods'_highest_and_lowest_ionisation_energies": [1.4e-17, 2.3e-17]}, "kT = 3 eV": {"value": 2.4e-16, "with_the_methods'_highest_and_lowest_ionisation_energies": [2.2e-16, 3e-16]}, "kT = 5 eV": {"value": 2.5e-15, "with_the_methods'_highest_and_lowest_ionisation_energies": [2.4e-15, 2.9e-15]}, "kT = 10 eV": {"value": 2e-14, "with_the_methods'_highest_and_lowest_ionisation_energies": [1.9e-14, 2.1e-14]}}, "on_G₀W₀'s_levels": {"G₀W₀_levels_[binding_eV,kinetic_eV,electrons,make-up]": [[14.0, 111.1, 4, "93% F 2p"], [14.6, 80.5, 4, "98% F 2p"], [15.0, 84.3, 2, "98% F 2p"], [15.0, 121.3, 2, "59% F 2p"], [19.5, 242.9, 2, "74% Zn 3d, 22% F 2p"], [19.5, 294.0, 8, "97% Zn 3d"], [35.5, 106.7, 4, "94% F 2s"], [92.1, 150.3, 6, "100% Zn 3p", "DFT's"], [139.4, 78.7, 2, "100% Zn 3s", "DFT's"], [672.7, 1012.9, 4, "100% F 1s", "DFT's"]], "BEB_cross_section_Å²": {"15 eV": 0.0759, "20 eV": 0.899, "30 eV": 2.44, "50 eV": 4.13, "70 eV": 4.89, "100 eV": 5.32, "200 eV": 5.14, "500 eV": 3.67, "1000 eV": 2.45}, "its_peak": {"eV": 126, "Å²": 5.39}, "BEB_rate_coefficient_for_Maxwellian_electrons_m³_per_s": {"kT = 2 eV": 2e-17, "kT = 3 eV": 3.1e-16, "kT = 5 eV": 3.2e-15, "kT = 10 eV": 2.3e-14}, "agreement": "Its first level, at 13.96 eV, is 2% above ωB97M-V's vertical ionisation energy without its spin–orbit shift. Its peak is 13% above that on Hartree–Fock's levels, and its rate at kT = 3 eV is 30% above theirs."}, "in_ωB97M-V": {"dipole_moment_D": 0.0, "mean_polarisability_Å³": 3.11}, "atoms_in_ωB97X-D3(BJ)_Å": "Zn 0.000 0.000 0.000; F -1.475 0.334 0.855; F 1.475 -0.334 -0.855", "run_times": ["ωB97X-D3(BJ) relaxations of a neutral species, with its vibrations, and its single points in four functionals and with spin–orbit coupling, and its ions at that structure, its Hartree–Fock orbitals and its dipole in small fields, in PySCF (3 atoms): 114 s on 4 vCPUs (AMD EPYC).", "ωB97X-D3(BJ) single points of a neutral and its cation, with the neutral's Hartree–Fock orbitals and G0W0 levels, in PySCF (3 atoms): 16 s on 4 vCPUs (AMD EPYC)."]}